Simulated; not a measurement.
{"formula": "Ag2SnTe2Se", "space_group": "Cmc2_1", "property": "Pockels effect", "method": {"name": "r²SCAN perturbation theory for χ⁽²⁾, the Raman tensors and the Born charges, and r²SCAN+rVV10 finite displacements for the vibrations at Γ, in a clamped cell at 0 K and at low optical frequency", "program": "The DFT code, with our own scripts for combining those by Veithen, Gonze and Ghosez's formula", "known_error": "The error of these figures isn't known, since our tests against measurement counted no such run."}, "notes": ["If spin–orbit coupling, which this response leaves out, makes the real gap narrower than r²SCAN's is without it, the electrons' response is probably larger, and if it closes or inverts the gap these values don't hold.", "Where a cation has a lone pair, as Pb, Bi and Sn can, r²SCAN can greatly overstate the polar distortion, as it did in PbTiO₃ and Sn₂P₂S₆.", "The remaining notes are on the crystal's structure and ground state.", "The ground state's two gaps alone don't show whether spin–orbit coupling has inverted the bands.", "r²SCAN+rVV10 puts Cu's and Ag's filled d levels too high, so such a compound's gap is typically 0.6 to 1.1 eV too narrow, and can close."], "caution": "Some of these results are doubtful; see the notes after them.", "values": {"largest_r_pm_per_V": null, "largest_n3r_pm_per_V": null, "largest_n3r_over_the_permittivity_along_the_field_pm_per_V": null}, "structure": {"cell": {"a": 13.449, "b": 7.629, "c": 7.246}, "sites": [["Ag", "8b", 0.1559, 0.1683, 0], ["Sn", "4a", 0, 0.3402, 0.494], ["Te", "8b", 0.1681, 0.1746, 0.379], ["Se", "4a", 0, 0.3385, 0.8631]], "relaxed_in": "r²SCAN+rVV10", "starting_structure": "a calculated one from the Alexandria database"}, "ground_state": {"method": "r²SCAN+rVV10", "program": "dft", "energy_above_hull_meV_per_atom": 58, "magnetic_order": "none"}, "notes_on_the_results": {"notes": ["This run failed a check, so its figures are only in these notes, as calculated, and aren't given as values. In r²SCAN+rVV10 the gap is only 0.17 eV, under our limit of 0.3 eV, below which a response of third order may be far off. In r²SCAN+rVV10 the least direct gap is only 0.18 eV, under our limit of 0.7 eV, below which a response of third order depends strongly on the gap, and may not be converged. In r²SCAN+rVV10 the least direct gap is only 0.18 eV, under our limit of 0.3 eV, below which the response to a field may not be converged.", "The electrons' response keeps r²SCAN's own gap, which is about 0.2 eV on its k-mesh, though a mesh can miss the band edges. The cell is clamped, as above its acoustic resonances, so the part that a piezoelectric strain adds is left out.", "r in pm/V, with its electrons' and its ions' parts in brackets, and x, y and z along a, b and c: r₃₃ = −50.5 (−45.8, −4.71), r₂₃ = −24.3 (−25.6, +1.20), r₄₂ = −24.3 (−24.0, −0.33), r₅₁ = +4.94 (+3.79, +1.14), r₁₃ = +4.66 (+4.59, +0.07), and symmetry gives the rest.", "The largest coefficient for any polarisation of the light and direction of the field is 50.5 pm/V, for light polarised along c and a field along c. The clamped permittivity along that field is 17.3.", "Of that coefficient, taken as positive, the electrons give +45.8 pm/V and the ions +4.71. The ions' largest parts come from the vibrations at 131 cm⁻¹ (+3.91 pm/V, with its kinetic energy 53% on Te and 43% on Ag), 184 cm⁻¹ (+2.14 pm/V, with 53% on Se, 34% on Sn and 12% on Te) and 147 cm⁻¹ (−1.37 pm/V, with 58% on Se and 35% on Te).", "The electrons' refractive index n at low frequency is 3.404 for light polarised along a, 3.629 along b and 3.745 along c. A field E changes the refractive index n by −n³rE/2.", "The product n³r reaches 2653 pm/V, for about the same light and field as r.", "The ratio of n³r to the clamped permittivity along the field reaches 154 pm/V, for about the same light and field as r."]}, "run_times": {"this_property": ["r²SCAN DFPT Raman tensors and χ⁽²⁾ with their ground state (12 atoms, 36 k-points, 392-point k-mesh for the density and further k-points of its own for the field's response): 1.8 h on 16 vCPUs (Intel Xeon).", "r²SCAN+rVV10 finite-difference Γ-point phonons with their ground state (12 atoms, 5×5×5 k-mesh): 13 s on one H100 GPU.", "r²SCAN DFPT permittivity and Born charges with their ground state (12 atoms, 5×5×5 k-mesh, 576-point k-mesh for the density and further k-points of its own for the field's response): 3.0 min on 16 vCPUs (AMD EPYC).", "Together these used 30 vCPU-hours and 13 s of an H100."]}}